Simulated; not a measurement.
{"formula": "SrZnSbF", "space_group": "P4/nmm", "property": "Mössbauer parameters", "of": {"nucleus": "121Sb"}, "method": {"name": "r²SCAN", "program": "dft", "known_error": "In our tests its isomer shifts missed 16 measured ones by 0.5 mm/s on average, and its quadrupole couplings missed 83 measured ones of various elements, three of them Sb's, by 10% in the median."}, "notes": ["The parameters are for atoms at rest. The coupling is eQVzz, for a tabulated quadrupole moment Q of −543 mb (Stone, IAEA, INDC(NDS)-0833, 2021).", "The isomer shift is against InSb, from the density at the nucleus by a straight line that is fitted to measured shifts. In our tests that line put InSb itself at +0.47 mm/s, and not at zero. How well it ranks similar crystals hasn't been tested.", "Spin–orbit coupling is left out, which can move the gradients at and beside Sb. In our tests it moved some heavy elements' by next to nothing, and Bi's in Bi₂Se₃ by over half.", "The remaining notes are on the crystal's structure and ground state.", "With spin–orbit coupling a gap in r²SCAN is usually too narrow, so it needn't be nearer the real one than the gap without."], "caution": "The crystal's structure or ground state is in some doubt; see the notes after the results.", "values": {"sites": {"Sb": {"isomer_shift_mm_per_s": 1.01, "quadrupole_coupling_mm_per_s": -0.3, "Vzz_1e21_V_per_m2": 0.68, "asymmetry": 0, "Vzz_axis": "along c"}}}, "structure": {"origin_choice": 2, "cell": {"a": 4.295, "c": 9.472}, "sites": [["Sr", "2c", 0.25, 0.25, 0.3619], ["Zn", "2a", 0.75, 0.25, 0], ["Sb", "2c", 0.25, 0.25, 0.8228], ["F", "2b", 0.75, 0.25, 0.5]], "relaxed_in": "r²SCAN", "starting_structure": "a calculated one from the Materials Project"}, "ground_state": {"method": "r²SCAN", "program": "dft", "energy_above_hull_meV_per_atom": 0, "magnetic_order": "none"}, "notes_on_the_results": {"notes": ["By Löwdin's projections, Sb's valence shell holds 1.64 s and 4.40 p electrons, of which the p orbital along the axis of Vzz holds 1.48 electrons, and the two across it 1.46 each on average. These counts move charge from anions to cations, so they compare only between sites with like neighbours, and to about 0.03 electron. So small an imbalance says little about the gradient. In a few test crystals an s electron was worth about −19 mm/s of shift, and a p electron +1.", "The remaining notes are on the crystal's structure and ground state.", "In r²SCAN, a gap as narrow as this crystal's is often half the real one, or less."]}, "run_times": {"this_property": ["r²SCAN single point with electric field gradients (8 atoms, 216 k-points): 4 s on 4 vCPUs (AMD EPYC).", "r²SCAN single point (8 atoms, 216 k-points): 5 s on 4 vCPUs (AMD EPYC).", "Together these used 36 vCPU-seconds."]}}